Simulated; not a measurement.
{"formula": "CoGa2O4", "space_group": "Imma", "property": "the gap and the moments in a hybrid functional", "method": {"name": "a hybrid functional, starting from the crystal as relaxed in r²SCAN+U (U = 2.3 eV on Co)", "program": "dft", "settings": {"hybrid": "r2SCANh"}, "run_in": "r²SCANh", "as_run": ["The DFT code calculated the crystal as relaxed in r²SCAN+U, with no atom moved and in its magnetic order, in r²SCANh, which has 10% exact exchange at every range, with the rest of exchange and correlation from r²SCAN."], "in_general": "Bands and any moments are made self-consistent in the hybrid from the ground state's magnetic order, with atoms held and without spin–orbit coupling. The less a crystal screens, the more exact exchange it needs. In our tests against 125 nonmagnetic solids' measured gaps, HSE06 was mostly nearer where PBE0 gave under 5 eV, which averaged 0.5 too wide. PBE0 was nearer above. Beyond 6.5 eV both fell short. The DFT code gives the levels and the moments, and our own scripts find the band edges among them.", "caveats": ["The real crystal is a cubic spinel with somewhat over half its Co on octahedral sites, mixed with Ga, and the rest on tetrahedral ones. This is an ordered model with all of it on octahedral sites, in Imma, whose a and b axes lie at 45° to the cube's."]}, "notes": ["The DFT code calculated the crystal as relaxed in r²SCAN+U, with no atom moved and in its magnetic order, in r²SCANh, which has 10% exact exchange at every range, with the rest of exchange and correlation from r²SCAN."], "values": {"band_gap_by_r²SCANh_in_eV": 2.06}, "structure": {"cell": {"a": 5.794, "b": 5.935, "c": 8.356}, "sites": [["Co", "4c", 0.25, 0.25, 0.25], ["Ga", "4a", 0, 0, 0], ["Ga", "4e", 0, 0.25, 0.6345], ["O", "8h", 0, 0.0043, 0.235], ["O", "8i", 0.2349, 0.25, 0.9978]], "relaxed_in": "r²SCAN+U (U = 2.3 eV on Co)", "starting_structure": "a calculated one from the Alexandria database"}, "notes_on_the_results": {"notes": ["Band gap (r²SCANh): 2.06 eV, direct. That is in the zone of the magnetic cell, which is twice as large as the crystal's primitive cell and folds its bands. r²SCAN+U's own gap is 1.70 eV, and direct.", "Moments in r²SCANh: Co 2.59 (2.59 before) μB, with a net moment of 0.00 μB per formula unit."]}, "run_times": {"this_calculation": ["r²SCANh single point with band energies, 2 runs (28 atoms, 24 k-points, bands at 4 k-points, spin-polarised): 3.6 to 12 min each on 16 vCPUs.", "PBEsol+U single point, 2 runs (28 atoms, 8 k-points, spin-polarised): 9 to 15 s each on 4 vCPUs (AMD EPYC).", "PBEsol+U search for the lowest filling of the orbitals (28 atoms, 8 k-points, spin-polarised, light settings): 47 s on 4 vCPUs (AMD EPYC).", "Together these used 4.2 vCPU-hours."]}}